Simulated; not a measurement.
{"formula": "Cr2NiPd6", "space_group": "Fmmm", "property": "plasma frequency and Fermi velocity", "method": {"name": "r²SCAN", "program": "The DFT code and BoltzTraP2 26.3.1", "known_error": "In our tests on 28 metals, its plasma frequencies missed the measured ones by 13% in the median and were mostly too high, most of all in the magnets Fe and FeSn, at 1.7 and 2.6 times the measured."}, "notes": ["The sums over the Fermi surface are at 300 K, without spin–orbit coupling. The plasma frequency is Drude's, unscreened. All electrons are taken to have one mean free path λ, which isn't calculated. Correlations that make electrons heavier are left out.", "These are the figures of the magnetic order that is given, and can change much with that order.", "The remaining notes are on the crystal's structure and ground state.", "r²SCAN puts the magnetic metals Cr, Fe and Co too low in energy beside many of their compounds, so one that has been made can seem unstable, most of all where that element is among its competing phases.", "r²SCAN can give a metal moments that are too large, or that the real one lacks, and can choose the wrong order."], "caution": "Some of these results are doubtful; see the notes after them.", "structure": {"cell": {"a": 3.879, "b": 11.299, "c": 11.669}, "sites": [["Cr", "8i", 0, 0, 0.3358], ["Ni", "4a", 0, 0, 0], ["Pd", "8h", 0, 0.3412, 0], ["Pd", "16m", 0, 0.1592, 0.1661]], "relaxed_in": "r²SCAN", "starting_structure": "a calculated one from the Alexandria database"}, "values": {"plasma_frequency_eV": 3.28, "rms_fermi_velocity_1e5_m_per_s": 2.51, "resistivity_times_mean_free_path_1e-16_ohm_m2": 13.9, "lowest_plasma_frequency_eV": 2.91, "highest_plasma_frequency_eV": 3.91, "resistivity_times_mean_free_path_along_best_axis_1e-16_ohm_m2": 10.2, "resistivity_times_mean_free_path_along_worst_axis_1e-16_ohm_m2": 17.1}, "ground_state": {"method": "r²SCAN", "program": "dft", "energy_above_hull_meV_per_atom": 33, "magnetic_order": "antiferromagnetic"}, "notes_on_the_results": {"notes": ["The plasma frequency is 3.91 eV along a, 2.91 along b and 2.91 along c, with a root mean square of 3.28. On their own k-mesh, these sums have 0.93 states per eV and atom at the Fermi level.", "The resistivity times λ is 10.2 × 10⁻¹⁶ Ω m² along a, 16.7 along b and 17.1 along c, with a harmonic mean of 13.9.", "A check of the slopes at some points suggests that the interpolation makes the plasma frequency about 5% too low."]}, "run_times": {"this_property": ["r²SCAN single point with band energies, 109 runs (18 atoms, 324 k-points, spin-polarised): from 41 s (bands at 66 k-points) to 2.8 min (bands at 198 k-points) on 16 vCPUs, summing to 2.8 h.", "BoltzTraP2, band interpolation and Boltzmann transport, 5 runs (18 atoms, 26 bands): from 5 s (147 irreducible k-points) to 39 s (2,502 irreducible k-points) on 4 vCPUs (Intel Xeon), summing to 68 s.", "BoltzTraP2, band interpolation and Boltzmann transport, 2 runs (18 atoms, 26 bands): 4.0 min (6,825 irreducible k-points) and 19 min (14,364 irreducible k-points) on 32 vCPUs.", "Together these used 57 vCPU-hours."]}}